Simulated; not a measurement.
{"formula": "SrCo(PO4)2", "space_group": "P-1", "property": "band gap and magnetic moments under pressure", "method": {"name": "r²SCAN+U (U = 2.3 eV on Co), from cells of slightly less and more volume with the shape and atoms relaxed, at 0 K", "program": "dft", "known_error": "In our tests of r²SCAN on nine mostly stiff crystals without moments, the gap's dE/d ln V was on average 1.0 eV from the measured one and its dE/dP 7 meV per GPa, though a soft crystal's error per GPa can be many times that, and those tests say nothing of a magnet's slopes."}, "notes": ["The remaining notes are on the crystal's structure and ground state.", "In our tests on oxides, the gap in r²SCAN with a U missed measured ones by 0.5 eV on average, and was about as often too wide as too narrow.", "r²SCAN+U can choose the wrong magnetic order, or give one to a crystal that really has none."], "values": {"gap_slope_with_pressure_meV_per_GPa": 33.6, "gap_slope_with_log_volume_eV": -1.09, "least_direct_gap_slope_with_log_volume_eV": -1.66, "log_moment_slope_with_log_volume": 0.72, "hydrostatic_bulk_modulus_GPa": 32.6}, "structure": {"cell": {"a": 5.95, "b": 6.933, "c": 8.757, "alpha": 109.56, "beta": 102.77, "gamma": 101.27}, "sites": [["Sr", "2i", 0.2341, 0.2192, 0.4391], ["Co", "2i", 0.1984, 0.821, 0.0413], ["P", "2i", 0.1047, 0.5872, 0.2746], ["P", "2i", 0.3489, 0.0332, 0.8031], ["O", "2i", 0.0682, 0.3984, 0.1009], ["O", "2i", 0.1078, 0.45, 0.663], ["O", "2i", 0.1386, 0.7968, 0.2388], ["O", "2i", 0.1518, 0.9406, 0.8721], ["O", "2i", 0.2228, 0.012, 0.6276], ["O", "2i", 0.3363, 0.5875, 0.3905], ["O", "2i", 0.4487, 0.083, 0.1948], ["O", "2i", 0.4876, 0.7396, 0.0674]], "relaxed_in": "r²SCAN+U (U = 2.3 eV on Co)", "starting_structure": "a calculated one from the Alexandria database"}, "ground_state": {"method": "r²SCAN+U", "program": "dft", "energy_above_hull_meV_per_atom": 161, "band_gap_eV": 0.42, "magnetic_order": "antiferromagnetic"}, "notes_on_the_results": {"notes": ["With 2% less and more volume (steps of 0.02 in ln V), and the shape and atoms relaxed, in the same magnetic order, the pressure changes by +0.69 and −0.61 GPa, which is a bulk modulus of 32.6 GPa. Each 1% of volume changes a by 0.51%, b by 0.56% and c by 0.00%, and the angles too.", "The r²SCAN+U gap changes by +22 meV when squeezed and by −22 meV when stretched, so dE/d ln V is −1.09 eV and dE/dP is 33.6 meV per GPa.", "The least direct gap changes by +31 meV when squeezed and by −36 meV when stretched, so its dE/d ln V is −1.66 eV and its dE/dP is 51.0 meV per GPa.", "The integral of the spin density's size, which is 0.31 μB per atom, changes by −1.40% when squeezed and by +1.49% when stretched, so d ln m/d ln V is 0.72."]}, "run_times": {"this_property": ["r²SCAN+U relaxation in a fixed cell, 9 runs (24 atoms, 140 k-points, spin-polarised): from 2.5 min to 5.9 min (both of those: 8 steps) on 16 vCPUs, summing to 36 min.", "r²SCAN+U single point with band energies, 3 runs (24 atoms, 140 k-points, bands at 77 k-points, spin-polarised): 40 to 85 s each on 16 vCPUs, summing to 2.8 min.", "Together these used 10 vCPU-hours."]}}